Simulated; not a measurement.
{"formula": "PdVF6", "space_group": "P-1", "property": "phonon spectrum", "method": {"name": "harmonic phonons by finite displacements in r²SCAN+U", "program": "The DFT code for the forces and phonopy 4.13 for the interpolation, with our own scripts for the force constants and sums", "known_error": "In our tests of r²SCAN on magnetic insulators, mostly with a U, the highest optical frequency at Γ, without any longitudinal shift, was typically 1% from the measured one and at worst 35% (17 crystals), and the entropy, which lacks the spins' part, up to 22% too low (4)."}, "notes": ["The force constants are from frozen waves at 8 distinct wavevectors, on a superlattice that is at least 10 Å across.", "The LO–TO splitting is from Born charges and ε∞ found by perturbation theory with PBEsol+U, on the crystal as relaxed in PBEsol+U, with a U of 3.5 eV on Pd and 2.4 eV on V, so the longitudinal modes and the highest frequency are less sure than the rest.", "The optical frequencies at Γ are without the shift of the longitudinal modes.", "The sums over the modes are given whether or not the crystal survives to each temperature, and leave out anharmonicity, thermal expansion and the spins' part.", "An instability between the calculated wavevectors could be missed, as could a weak one to a uniform strain.", "The Debye temperature is that of a Debye spectrum with the same mean frequency, and can lie far from the usual one, which rests on the sound waves.", "Wavevectors q are in the reciprocal axes of the conventional cell.", "The remaining notes are on the crystal's structure and ground state.", "r²SCAN+U can choose the wrong magnetic order, or give one to a crystal that really has none.", "With a U, an order of the d orbitals can distort a crystal far more than it really does."], "caution": "Some of these results are doubtful; see the notes after them.", "values": {"has_imaginary_modes": false, "highest_frequency_cm-1": 703, "optical_frequencies_at_gamma_cm-1": [121, 136, 155, 161, 167, 206, 216, 218, 268, 281, 292, 307, 318, 359, 365, 394, 480, 526, 532, 554, 600], "highest_longitudinal_frequency_at_gamma_cm-1": 703, "frequencies_at_zone_boundary_cm-1": {"q = (1/2, 1/2, 1/2)": [63, 69, 96, 112, 115, 148, 157, 171, 186, 211, 222, 264, 274, 284, 311, 327, 373, 378, 451, 524, 547, 557, 574, 595], "q = (0, 1/2, 1/2)": [64, 72, 91, 104, 121, 152, 156, 168, 181, 208, 228, 263, 269, 275, 310, 331, 368, 382, 394, 534, 544, 557, 578, 594], "q = (1/2, 0, 0)": [64, 65, 92, 113, 136, 137, 161, 166, 187, 198, 231, 266, 278, 297, 309, 330, 362, 382, 445, 515, 540, 546, 587, 596], "q = (1/2, 1/2, 0)": [74, 88, 98, 106, 120, 138, 148, 177, 190, 204, 248, 252, 285, 297, 299, 327, 344, 357, 376, 482, 540, 558, 604, 651], "q = (1/2, 0, 1/2)": [75, 90, 103, 106, 120, 135, 156, 177, 188, 212, 245, 250, 284, 295, 296, 337, 344, 357, 368, 483, 544, 558, 603, 646], "q = (0, 1/2, 0)": [77, 85, 107, 110, 111, 142, 159, 181, 189, 194, 248, 257, 282, 291, 301, 334, 336, 361, 390, 482, 542, 553, 603, 650], "q = (0, 0, 1/2)": [78, 89, 100, 110, 114, 139, 167, 174, 186, 198, 230, 258, 302, 311, 313, 322, 339, 343, 357, 480, 536, 542, 603, 679]}, "dispersion_cm-1": {"(ζ, 0, 0)": {"ζ = 0": [0, 0, 0, 121, 136, 160, 166, 171, 211, 216, 218, 277, 281, 292, 307, 320, 359, 370, 394, 480, 531, 538, 600, 699], "ζ = 1/8*": [13, 20, 46, 123, 134, 160, 162, 172, 201, 212, 228, 271, 283, 295, 306, 311, 360, 371, 392, 483, 535, 539, 601, 693], "ζ = 1/4*": [34, 40, 85, 124, 129, 156, 160, 168, 192, 213, 221, 267, 280, 299, 306, 309, 360, 374, 400, 487, 541, 542, 599, 671], "ζ = 3/8*": [55, 57, 98, 117, 130, 148, 158, 165, 192, 201, 224, 268, 277, 301, 309, 320, 361, 379, 429, 495, 542, 546, 593, 627], "ζ = 1/2": [64, 65, 92, 113, 136, 137, 161, 166, 187, 198, 231, 266, 278, 297, 309, 330, 362, 382, 445, 515, 540, 546, 587, 596]}, "(0, ζ, 0)": {"ζ = 0": [0, 0, 0, 121, 136, 155, 165, 168, 214, 218, 219, 272, 281, 292, 307, 323, 362, 366, 394, 480, 526, 549, 600, 659], "ζ = 1/8*": [24, 30, 36, 120, 133, 156, 167, 168, 201, 213, 231, 271, 281, 290, 310, 323, 359, 364, 393, 480, 529, 549, 601, 658], "ζ = 1/4*": [48, 57, 67, 118, 128, 156, 160, 173, 192, 205, 239, 268, 281, 287, 311, 323, 353, 363, 392, 481, 536, 549, 603, 655], "ζ = 3/8*": [68, 77, 92, 114, 121, 148, 157, 178, 190, 197, 244, 262, 282, 287, 306, 328, 344, 361, 390, 481, 540, 551, 603, 652], "ζ = 1/2": [77, 85, 107, 110, 111, 142, 159, 181, 189, 194, 248, 257, 282, 291, 301, 334, 336, 361, 390, 482, 542, 553, 603, 650]}, "(0, 0, ζ)": {"ζ = 0": [0, 0, 0, 121, 136, 156, 161, 179, 206, 218, 219, 281, 282, 292, 307, 320, 360, 366, 394, 480, 527, 532, 600, 678], "ζ = 1/8*": [25, 30, 38, 119, 135, 157, 161, 174, 203, 215, 223, 277, 286, 294, 308, 321, 358, 362, 388, 480, 530, 533, 601, 678], "ζ = 1/4*": [49, 56, 73, 114, 131, 157, 159, 167, 195, 210, 226, 270, 292, 298, 312, 320, 352, 354, 376, 479, 534, 536, 602, 679], "ζ = 3/8*": [69, 77, 99, 108, 119, 147, 163, 170, 189, 203, 229, 262, 299, 305, 317, 319, 344, 347, 363, 480, 536, 541, 603, 679], "ζ = 1/2": [78, 89, 100, 110, 114, 139, 167, 174, 186, 198, 230, 258, 302, 311, 313, 322, 339, 343, 357, 480, 536, 542, 603, 679]}}, "density_of_states": {"bin_width_cm-1": 40, "percent_of_modes": [1, 7, 8, 13, 8, 8, 7, 11, 7, 7, 1, 1, 4, 7, 4, 4, 1, 0]}, "mean_frequency_cm-1": 290, "mean_frequency_by_element_cm-1": {"Pd": 156, "V": 361, "F": 301}, "debye_temperature_of_the_mean_frequency_K": 557, "widest_gap_cm-1": 12, "branch_groups": [{"branches": 19, "range_cm-1": [0, 463], "kinetic_energy_percent": {"F": 75, "Pd": 16}}, {"branches": 5, "range_cm-1": [475, 703], "kinetic_energy_percent": {"F": 75, "V": 24}}], "zero_point_energy_meV_per_atom": 54.0, "vibrational_free_energy_meV_per_atom": {"50 K": 54, "100 K": 51, "200 K": 39, "298 K": 19, "600 K": -83, "1000 K": -275}, "vibrational_entropy_J_per_K_mol_atoms": {"50 K": 2.0, "100 K": 6.8, "200 K": 16.3, "298 K": 23.9, "600 K": 39.6, "1000 K": 51.9}, "isochoric_heat_capacity_J_per_K_mol_atoms": {"50 K": 4.1, "100 K": 10.0, "200 K": 17.3, "298 K": 20.6, "600 K": 23.7, "1000 K": 24.5}, "isochoric_specific_heat_at_298_K_J_per_g_K": 0.609, "mean_on_site_force_constant_N_per_m": {"Pd": 208, "V": 509, "F": 131}, "rms_displacement_along_one_axis_at_298_K_Å": null, "rms_displacement_along_one_axis_at_0_K_Å": null, "rms_displacement_by_axis_at_298_K_Å": null}, "structure": {"cell": {"a": 5.038, "b": 5.049, "c": 5.471, "alpha": 90.14, "beta": 116.81, "gamma": 119.74}, "sites": [["Pd", "1a", 0, 0, 0], ["V", "1g", 0, 0.5, 0.5], ["F", "2i", 0.1359, 0.7163, 0.26], ["F", "2i", 0.1438, 0.8756, 0.722], ["F", "2i", 0.4507, 0.5904, 0.7324]], "relaxed_in": "r²SCAN+U (U = 1 eV on V)", "starting_structure": "a calculated one from the Open Quantum Materials Database"}, "ground_state": {"method": "r²SCAN+U", "program": "dft", "energy_above_hull_meV_per_atom": 0, "magnetic_order": "antiferromagnetic"}, "notes_on_the_results": {"notes": ["No mode is imaginary at the wavevectors that were calculated. Between them the interpolation dips to 13i cm⁻¹ in a few modes, which is probably its own error. Calculated directly at q = (0, 1/8, −1/8), where it gave 13i, the lowest mode is 19 cm⁻¹.", "The zone's boundary is listed only where a wave doubles the cell. The softest mode there has 53% of its kinetic energy on Pd, 29% on F and 18% on V.", "The displacements are unsettled and may be far off, and the sums at 50 to 200 K are less sure than the rest, since they rest on the longest waves, which the interpolation makes too soft.", "The forces are those of its calculated antiferromagnetic order at 0 K.", "Its d or f orbitals are ordered, and how its modes split depends on which of their states the search found.", "The dispersion's lines are in the reciprocal axes of the conventional cell, and run from Γ up to the wave that doubles the primitive cell. A point with * is interpolated, which is least sure for the lowest branches, and can make a real mode imaginary. At ζ = 0 the longitudinal modes have their shift for that direction. Here the interpolation may well make the lowest modes too soft.", "The remaining notes are on the crystal's structure and ground state.", "The crystal's relaxation began in space group R-3 with 8 atoms in the primitive cell, and didn't keep that symmetry.", "Against the structure on which the magnetic orders were first compared, the lowest one's relaxation strains the crystal by up to 1.7% and shifts atoms by up to 0.08 Å.", "The crystal has moments on Pd, which has no U, and in our tests on such compounds the gap in r²SCAN+U was typically a third of HSE06's."]}, "run_times": {"this_property": ["r²SCAN+U single point, 137 runs (spin-polarised): from 11 s (16 atoms, 108 k-points) to 5.2 min (128 atoms, 18 k-points) on 16 vCPUs (AMD EPYC), summing to 2.2 h.", "PBEsol+U single point, 4 runs (16 atoms, spin-polarised): from 10 s (24 k-points, light settings) to 20 s (54 k-points) on 4 vCPUs (AMD EPYC), summing to 60 s.", "PBEsol+U single point (16 atoms, 192 k-points, spin-polarised): 12 s on 16 vCPUs (AMD EPYC).", "PBEsol+U search for the lowest filling of the orbitals, 2 runs (16 atoms, 12 k-points, spin-polarised, light settings): 7 to 41 s each on 4 vCPUs (AMD EPYC).", "PBEsol+U relaxation (16 atoms, 54 k-points, spin-polarised, 7 steps): 17 s on 16 vCPUs (AMD EPYC).", "PBEsol+U single point with band energies, 2 runs (16 atoms, 192 k-points, spin-polarised): 14 s (bands at 133 k-points) and 18 s (bands at 36 k-points) on 16 vCPUs (AMD EPYC).", "PBEsol+U DFPT permittivity and Born charges with their ground state (16 atoms, 108 k-points, further k-points of its own for the field's response, spin-polarised): 71 s on 16 vCPUs (AMD EPYC).", "phonopy, phonon spectrum and thermal properties from given force constants (8 atoms): 5 s on 4 vCPUs (Intel Xeon).", "phonopy, phonon density of states from given force constants (8 atoms): 2 s on 4 vCPUs (Intel Xeon).", "phonopy, phonon dispersion from given force constants (8 atoms): 2 s on 4 vCPUs (Intel Xeon).", "Together these used 36 vCPU-hours."]}}